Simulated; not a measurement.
{"formula": "Rb4GeSiS6", "space_group": "Cm", "property": "spin–orbit splittings at the band edges", "method": {"name": "r²SCAN with spin–orbit coupling", "program": "dft", "known_error": "In our tests on 11 semiconductors with no atom heavier than tellurium, r²SCAN's split-off energies were typically 5% under the measured ones (in Carrier and Wei, arXiv:cond-mat/0403409), while its gaps are usually too narrow, and its spin splittings have had only one test against measurement (Sakano et al., arXiv:1205.3005)."}, "notes": ["The bands, and so the gap, were made self-consistent with spin–orbit coupling, with no atom moved.", "Coordinates of k are in the reciprocal axes of the conventional cell.", "The remaining notes are on the crystal's structure and ground state.", "The gap in r²SCAN+rVV10 is typically 20 to 30% too narrow, by our tests."], "values": {"r²SCAN_gap_without_the_coupling_eV": 2.81, "r²SCAN_gap_with_the_coupling_eV": 2.81, "valence_top_at": "Γ", "conduction_bottom_at": "zone-boundary point k = (1, 0, −0.5)", "valence_spin_splitting_meV": 0, "valence_spin_splitting_coefficient_α_eV_Å": "under 0.05", "conduction_spin_splitting_meV": 0, "conduction_spin_splitting_coefficient_α_eV_Å": "under 0.05"}, "structure": {"cell": {"a": 13.233, "b": 6.842, "c": 9.531, "beta": 124.89}, "sites": [["Rb", "2a", 0, 0, 0], ["Rb", "2a", 0.163, 0, 0.724], ["Rb", "2a", 0.3842, 0, 0.5462], ["Rb", "2a", 0.7752, 0, 0.1757], ["Ge", "2a", 0.6974, 0, 0.5452], ["Si", "2a", 0.4621, 0, 0.18], ["S", "2a", 0.2893, 0, 0.1367], ["S", "2a", 0.4677, 0, 0.9668], ["S", "2a", 0.6912, 0, 0.766], ["S", "2a", 0.8755, 0, 0.5858], ["S", "4b", 0.0746, 0.2593, 0.3556]], "relaxed_in": "r²SCAN+rVV10", "starting_structure": "a calculated one from the Open Quantum Materials Database"}, "ground_state": {"method": "r²SCAN+rVV10", "program": "dft", "energy_above_hull_meV_per_atom": 1, "magnetic_order": "none"}, "notes_on_the_results": {"notes": ["Without the coupling, neither edge is a threefold level that lies clear of the other bands, so no split-off energy is given.", "Spins at the valence edge: the band's two branches lie within 1 meV of each other. Near Γ they have no splitting that is linear in k, or one with a coefficient under 0.05 eV Å. The fit gives about 0.008, which is too small to be resolved here.", "Spins at the conduction edge: the band's two branches lie within 1 meV of each other. Near the zone-boundary point k = (1, 0, −0.5) they have no splitting that is linear in k, or one with a coefficient under 0.05 eV Å. The fit gives about 0.014, which is too small to be resolved here.", "The remaining notes are on the crystal's structure and ground state.", "The crystal's relaxation began in space group P1 with 12 atoms in the primitive cell, and ended within 0.03 Å of the higher symmetry of space group Cm."]}, "run_times": {"this_property": ["r²SCAN single point (12 atoms, 36 k-points): 15 s on 4 vCPUs (Intel Xeon).", "r²SCAN single point (12 atoms, 120 k-points): 13 s on 16 vCPUs (AMD EPYC).", "r²SCAN single point with band energies (12 atoms, 36 k-points, bands at 125 k-points): 26 s on 16 vCPUs (AMD EPYC).", "r²SCAN single point with band energies (12 atoms, 36 k-points, bands at 14 k-points): 24 s on 4 vCPUs (Intel Xeon).", "r²SCAN+SOC single point with band energies (12 atoms, 36 k-points, with a search for the band edges over many further k-points): 45 s on 16 vCPUs (AMD EPYC).", "Together these used 25 vCPU-minutes."]}}